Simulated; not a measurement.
{"formula": "Pr3NbO7", "space_group": "Cmcm", "property": "infrared spectrum", "method": {"name": "r²SCAN, from the harmonic vibrations at Γ and the Born charges", "program": "our DFT code", "known_error": "In our tests of r²SCAN on 200 measured infrared and Raman lines of 41 crystals, half of the frequencies were within 1.6% and nine in ten within 7%, soft ones worst, but no intensity was compared with a measurement; none of those tests used our PAW files with 4f in the core."}, "notes": ["By symmetry, the optical modes are 8Ag + 8B1g + 5B2g + 6B3g, seen in Raman spectra alone; 9B1u + 11B2u + 9B3u, seen in infrared spectra alone; and 7Au, seen in neither.", "Only a few kinds of bond are examined in naming a mode's motion, so it may also stretch others.", "The lines are at their harmonic, transverse frequencies, and a negative one is imaginary. Stability away from Γ wasn't calculated. Intensities are areas, averaged over directions and for a mole of the formula as it's written. A relative one has the largest as 100, and is null where symmetry forbids the line. Brackets give the direction of the field that is absorbed. Only the main shares of the kinetic energy are given.", "The remaining notes are on the crystal's structure and ground state.", "Pr is calculated as trivalent, with its 4f electrons held in the core, so their moment and levels are left out. Its PAW file is pslibrary's, regenerated with an added f projector that was set by agreement with VASP.", "Pr's filled 4f level can really lie above the anions' bands, and narrow the gap greatly.", "The gap in r²SCAN is usually too narrow, unless a real 4f level lies inside it."], "caution": "Some of these results are doubtful; see the notes after them.", "structure": {"cell": {"a": 11.085, "b": 7.532, "c": 7.723}, "sites": [["Pr", "4a", 0, 0, 0], ["Pr", "8g", 0.2245, 0.3009, 0.25], ["Nb", "4b", 0, 0.5, 0], ["O", "4c", 0, 0.4304, 0.25], ["O", "8g", 0.1307, 0.0248, 0.25], ["O", "16h", 0.1253, 0.3147, 0.536]], "relaxed_in": "r²SCAN", "starting_structure": "a calculated one from the Materials Project"}, "values": {"infrared_active_lines": 29, "strongest_line_cm-1": null, "as_calculated_for_the_unstable_structure": {"strongest_line_cm-1": 216, "its_intensity_km_per_mol": 2902, "total_intensity_km_per_mol": 14351, "highest_polar_longitudinal_frequency_cm-1": 687, "lines": [{"frequency_cm-1": -74, "symmetry": "B1u (∥ c)", "relative_intensity": 4, "raman_active": false, "kinetic_energy": "Pr 83%, O 16%"}, {"frequency_cm-1": -70, "symmetry": "B2u (∥ b)", "relative_intensity": 31, "raman_active": false, "kinetic_energy": "Pr 67%, O 31%"}, {"frequency_cm-1": 72, "symmetry": "Au", "relative_intensity": null, "raman_active": false, "kinetic_energy": "Pr 88%"}, {"frequency_cm-1": 80, "symmetry": "B1u (∥ c)", "relative_intensity": 14, "raman_active": false, "kinetic_energy": "Nb 59%, Pr 31%"}, {"frequency_cm-1": 80, "symmetry": "B3u (∥ a)", "relative_intensity": 2, "raman_active": false, "kinetic_energy": "Pr 74%, Nb 18%"}, {"frequency_cm-1": 90, "symmetry": "B2u (∥ b)", "relative_intensity": 10, "raman_active": false, "kinetic_energy": "Pr 86%"}, {"frequency_cm-1": 91, "symmetry": "Ag", "relative_intensity": null, "raman_active": true, "kinetic_energy": "Pr 95%"}, {"frequency_cm-1": 95, "symmetry": "Au", "relative_intensity": null, "raman_active": false, "kinetic_energy": "Pr 77%, O 17%"}, {"frequency_cm-1": 112, "symmetry": "B2g", "relative_intensity": null, "raman_active": true, "kinetic_energy": "O 63%, Pr 37%"}, {"frequency_cm-1": 121, "symmetry": "B1g", "relative_intensity": null, "raman_active": true, "kinetic_energy": "O 90%"}, {"frequency_cm-1": 122, "symmetry": "B1u (∥ c)", "relative_intensity": 2, "raman_active": false, "kinetic_energy": "Pr 77%, Nb 16%"}, {"frequency_cm-1": 128, "symmetry": "B1g", "relative_intensity": null, "raman_active": true, "kinetic_energy": "Pr 99%"}, {"frequency_cm-1": 133, "symmetry": "Ag", "relative_intensity": null, "raman_active": true, "kinetic_energy": "Pr 97%"}, {"frequency_cm-1": 136, "symmetry": "B1u (∥ c)", "relative_intensity": 0, "raman_active": false, "kinetic_energy": "Nb 50%, O 39%"}, {"frequency_cm-1": 141, "symmetry": "B2u (∥ b)", "relative_intensity": 5, "raman_active": false, "kinetic_energy": "Pr 51%, Nb 29%, O 19%"}, {"frequency_cm-1": 154, "symmetry": "B3u (∥ a)", "relative_intensity": 28, "raman_active": false, "kinetic_energy": "O 48%, Pr 47%"}, {"frequency_cm-1": 167, "symmetry": "Au", "relative_intensity": null, "raman_active": false, "kinetic_energy": "O 60%, Pr 21%, Nb 19%"}, {"frequency_cm-1": 170, "symmetry": "B2g", "relative_intensity": null, "raman_active": true, "kinetic_energy": "Pr 62%, O 38%"}, {"frequency_cm-1": 173, "symmetry": "B3g", "relative_intensity": null, "raman_active": true, "kinetic_energy": "Pr 95%"}, {"frequency_cm-1": 190, "symmetry": "B3u (∥ a)", "relative_intensity": 10, "raman_active": false, "kinetic_energy": "Pr 45%, O 45%"}, {"frequency_cm-1": 190, "symmetry": "B1g", "relative_intensity": null, "raman_active": true, "kinetic_energy": "Pr 80%, O 20%"}, {"frequency_cm-1": 193, "symmetry": "B2u (∥ b)", "relative_intensity": 0, "raman_active": false, "kinetic_energy": "Pr 90%"}, {"frequency_cm-1": 216, "symmetry": "B1u (∥ c)", "relative_intensity": 100, "raman_active": false, "kinetic_energy": "O 59%, Pr 21%, Nb 20%"}, {"frequency_cm-1": 240, "symmetry": "B2u (∥ b)", "relative_intensity": 0, "raman_active": false, "kinetic_energy": "O 79%"}, {"frequency_cm-1": 245, "symmetry": "Ag", "relative_intensity": null, "raman_active": true, "kinetic_energy": "O 98%"}, {"frequency_cm-1": 245, "symmetry": "Au", "relative_intensity": null, "raman_active": false, "kinetic_energy": "O 56%, Nb 34%"}, {"frequency_cm-1": 248, "symmetry": "B1g", "relative_intensity": null, "raman_active": true, "kinetic_energy": "O 100%"}, {"frequency_cm-1": 271, "symmetry": "B3u (∥ a)", "relative_intensity": 7, "raman_active": false, "kinetic_energy": "O 73%, Pr 25%"}, {"frequency_cm-1": 275, "symmetry": "B2u (∥ b)", "relative_intensity": 16, "raman_active": false, "kinetic_energy": "Nb 65%, O 25%"}, {"frequency_cm-1": 282, "symmetry": "B1u (∥ c)", "relative_intensity": 6, "raman_active": false, "kinetic_energy": "O 85%"}, {"frequency_cm-1": 293, "symmetry": "Au", "relative_intensity": null, "raman_active": false, "kinetic_energy": "O 75%, Nb 23%"}, {"frequency_cm-1": 293, "symmetry": "B3u (∥ a)", "relative_intensity": 35, "raman_active": false, "kinetic_energy": "O 71%, Pr 26%"}, {"frequency_cm-1": 324, "symmetry": "B3u (∥ a)", "relative_intensity": 42, "raman_active": false, "kinetic_energy": "O 89%"}, {"frequency_cm-1": 325, "symmetry": "Au", "relative_intensity": null, "raman_active": false, "kinetic_energy": "O 90%"}, {"frequency_cm-1": 327, "symmetry": "B3g", "relative_intensity": null, "raman_active": true, "kinetic_energy": "O 97%"}, {"frequency_cm-1": 332, "symmetry": "B1u (∥ c)", "relative_intensity": 17, "raman_active": false, "kinetic_energy": "O 74%, Nb 20%"}, {"frequency_cm-1": 332, "symmetry": "B2g", "relative_intensity": null, "raman_active": true, "kinetic_energy": "O 100%"}, {"frequency_cm-1": 349, "symmetry": "B1g", "relative_intensity": null, "raman_active": true, "kinetic_energy": "O 89%"}, {"frequency_cm-1": 363, "symmetry": "B3u (∥ a)", "relative_intensity": 10, "raman_active": false, "kinetic_energy": "O 55%, Nb 39%"}, {"frequency_cm-1": 367, "symmetry": "B2u (∥ b)", "relative_intensity": 65, "raman_active": false, "kinetic_energy": "O 53%, Nb 37%"}, {"frequency_cm-1": 378, "symmetry": "Ag", "relative_intensity": null, "raman_active": true, "kinetic_energy": "O 100%"}, {"frequency_cm-1": 381, "symmetry": "B2g", "relative_intensity": null, "raman_active": true, "kinetic_energy": "O 100%"}, {"frequency_cm-1": 385, "symmetry": "B3g", "relative_intensity": null, "raman_active": true, "kinetic_energy": "O 100%"}, {"frequency_cm-1": 391, "symmetry": "Ag", "relative_intensity": null, "raman_active": true, "kinetic_energy": "O 95%"}, {"frequency_cm-1": 410, "symmetry": "B2u (∥ b)", "relative_intensity": 17, "raman_active": false, "kinetic_energy": "O 96%"}, {"frequency_cm-1": 422, "symmetry": "B1g", "relative_intensity": null, "raman_active": true, "kinetic_energy": "O 100%"}, {"frequency_cm-1": 441, "symmetry": "B2u (∥ b)", "relative_intensity": 0, "raman_active": false, "kinetic_energy": "O 82%, Nb 16%"}, {"frequency_cm-1": 448, "symmetry": "B1u (∥ c)", "relative_intensity": 9, "raman_active": false, "kinetic_energy": "O 91%", "motion": "stretches Nb–O"}, {"frequency_cm-1": 449, "symmetry": "B3g", "relative_intensity": null, "raman_active": true, "kinetic_energy": "O 99%"}, {"frequency_cm-1": 453, "symmetry": "Ag", "relative_intensity": null, "raman_active": true, "kinetic_energy": "O 99%"}, {"frequency_cm-1": 459, "symmetry": "Au", "relative_intensity": null, "raman_active": false, "kinetic_energy": "O 92%", "motion": "stretches Nb–O"}, {"frequency_cm-1": 460, "symmetry": "B3u (∥ a)", "relative_intensity": 20, "raman_active": false, "kinetic_energy": "O 94%", "motion": "stretches Nb–O"}, {"frequency_cm-1": 464, "symmetry": "B2u (∥ b)", "relative_intensity": 0, "raman_active": false, "kinetic_energy": "O 91%"}, {"frequency_cm-1": 482, "symmetry": "B1g", "relative_intensity": null, "raman_active": true, "kinetic_energy": "O 100%"}, {"frequency_cm-1": 530, "symmetry": "Ag", "relative_intensity": null, "raman_active": true, "kinetic_energy": "O 100%"}, {"frequency_cm-1": 541, "symmetry": "B2u (∥ b)", "relative_intensity": 13, "raman_active": false, "kinetic_energy": "O 89%"}, {"frequency_cm-1": 542, "symmetry": "B2g", "relative_intensity": null, "raman_active": true, "kinetic_energy": "O 99%", "motion": "stretches Nb–O"}, {"frequency_cm-1": 546, "symmetry": "B3u (∥ a)", "relative_intensity": 11, "raman_active": false, "kinetic_energy": "O 99%"}, {"frequency_cm-1": 571, "symmetry": "B1u (∥ c)", "relative_intensity": 20, "raman_active": false, "kinetic_energy": "O 100%", "motion": "stretches Nb–O"}, {"frequency_cm-1": 581, "symmetry": "B3g", "relative_intensity": null, "raman_active": true, "kinetic_energy": "O 100%", "motion": "stretches Nb–O"}, {"frequency_cm-1": 622, "symmetry": "B1g", "relative_intensity": null, "raman_active": true, "kinetic_energy": "O 100%", "motion": "stretches Nb–O"}, {"frequency_cm-1": 706, "symmetry": "Ag", "relative_intensity": null, "raman_active": true, "kinetic_energy": "O 100%", "motion": "stretches Nb–O"}, {"frequency_cm-1": 823, "symmetry": "B3g", "relative_intensity": null, "raman_active": true, "kinetic_energy": "O 100%", "motion": "stretches Nb–O"}]}}, "ground_state": {"method": "r²SCAN", "program": "our DFT code", "energy_above_hull_meV_per_atom": 0, "magnetic_order_without_4f_moments": "none"}, "notes_on_the_results": {"notes": ["No line or strength counts as a value, since the structure is unstable.", "The Born charges, as means over directions and each element's atoms, are 4.21 for Pr, 7.12 for Nb and −2.82 for O. A line's dipole needn't follow from the mean Born charges, since their principal values run from −5.57 to −1.52 for O.", "An imaginary frequency means that in r²SCAN the crystal would distort along that vibration. Moving the atoms along the vibration at 74i cm⁻¹ would lower the space group to Cmc2_1."]}, "run_times": {"this_property": ["Our DFT code, r²SCAN DFPT Γ-point phonons, permittivity and Born charges with their ground state (22 atoms, 36 k-points, 192-point k-mesh for the field's response in a reduced basis): 10 min on 16 vCPUs (AMD EPYC)."]}}